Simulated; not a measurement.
{"formula": "CaNb2O(P4O13)(P2O7)", "space_group": "C2/m", "property": "orbital make-up of the electronic states", "method": {"name": "r²SCAN, with Löwdin's projections of the states", "program": "our DFT code", "known_error": "In our tests on 61 crystals, our DFT code and VASP agreed within 0.05 eV on a centre and 1 point on a share nine times in ten, but another choice of orbitals often changes a share by 10 to 60% of itself, and typically moves a centre by 0.1 eV, or by 0.3 for an early metal's d and 0.7 for a metal's p."}, "notes": ["Our DFT code projects the states on free atoms' orbitals, made orthogonal by Löwdin's method, and our own script averages over energy, so counts and shares are approximate.", "A shell's centre is the mean energy of the middle 80% of its filled states, over all its element's atoms, and its marks are the means around their 10% and 90% points. Its count includes its share of the bonds, so a formally empty shell has one too.", "What a shell has below the lowest energy that is counted, as in the 2s bands of N, O and F, is left out, so its count can be short.", "Energies are from the valence-band top, and states are counted down to −12 eV. A shell may have gaps between its marks, so its centre is a mean and needn't be a level. Weight in a distant band can pull a mark far out, and the centre too.", "The shares of the highest filled and the lowest empty state are means over any states that are degenerate with them. Those within 0.3 eV can differ, since a flatter band nearby can outweigh that state.", "The rest of the states lies in shells that aren't named, such as most elements' outer s, or in no orbital, as between the atoms. Most metals' empty p shells aren't projected on, so their neighbours' counts and shares take in part of that weight.", "The empty d shell of Ca is projected on for the shares, and not for the counts.", "The d shell of Ca is wide enough to take in part of the neighbours' states, so its weight in the filled states can be too high.", "The remaining notes are on the crystal's structure and ground state.", "The gap in r²SCAN is typically 20 to 30% too narrow, by our tests."], "structure": {"cell": {"a": 13.336, "b": 10.656, "c": 12.419, "beta": 96.1}, "sites": [["Ca", "4i", 0.2247, 0, 0.6363], ["Nb", "4g", 0, 0.2449, 0], ["Nb", "4i", 0.2862, 0, 0.3215], ["P", "4i", 0.1402, 0, 0.9091], ["P", "4i", 0.3431, 0, 0.0428], ["P", "8j", 0.0602, 0.2632, 0.6027], ["P", "8j", 0.1101, 0.2399, 0.2674], ["O", "4h", 0, 0.3302, 0.5], ["O", "4i", 0.1265, 0, 0.7897], ["O", "4i", 0.2593, 0, 0.9424], ["O", "4i", 0.2774, 0, 0.4589], ["O", "4i", 0.2971, 0, 0.1459], ["O", "8j", 0.0237, 0.1946, 0.3381], ["O", "8j", 0.0571, 0.2394, 0.1498], ["O", "8j", 0.0946, 0.3817, 0.9726], ["O", "8j", 0.0987, 0.116, 0.9647], ["O", "8j", 0.1018, 0.3692, 0.6756], ["O", "8j", 0.1308, 0.1688, 0.5689], ["O", "8j", 0.1506, 0.3639, 0.3005], ["O", "8j", 0.1845, 0.1317, 0.2778]], "relaxed_in": "r²SCAN", "starting_structure": "a measured one from the Crystallography Open Database"}, "values": {"filled_shells": {"Nb 4d": {"electrons_per_atom": 2.5, "centre_eV": -4.28, "lower_mark_eV": -7.9, "upper_mark_eV": -1.6}, "P 3p": {"electrons_per_atom": 1.1, "centre_eV": -5.52, "lower_mark_eV": -9.6, "upper_mark_eV": -1.8}, "O 2p": {"electrons_per_atom": 5.0, "centre_eV": -2.89, "lower_mark_eV": -7.1, "upper_mark_eV": -0.6}}, "shares_within_0.3_eV_of_the_valence_band_top_percent": {"O 2p": 97, "P 3p": 1, "the rest": 1}, "shares_within_0.3_eV_of_the_conduction_band_bottom_percent": {"Nb 4d": 71, "O 2p": 17, "P 3p": 5, "the rest": 7}, "shares_of_the_highest_filled_state_percent": {"O 2p": 97, "P 3p": 1, "Nb 4d": 1, "the rest": 1}, "shares_of_the_lowest_empty_state_percent": {"Nb 4d": 71, "O 2p": 15, "P 3p": 6, "the rest": 8}}, "ground_state": {"method": "r²SCAN", "program": "our DFT code", "energy_above_hull_meV_per_atom": 0, "magnetic_order": "none"}, "run_times": {"this_property": ["Our DFT code, r²SCAN single point with density of states, 2 runs (60 atoms, 3×3×3 k-mesh, 245-point k-mesh for the density of states): 2.5 to 2.9 min each on 16 vCPUs (AMD EPYC).", "Of these, the runs added for the analysis of the shells (methods run: r²SCAN) used 40 vCPU-minutes.", "Of these, the runs added for the analysis of the band edges (methods run: r²SCAN) used 47 vCPU-minutes.", "A calculation may also rest on runs that weren't added for it."]}}